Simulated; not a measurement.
{"formula": "KZr(HPO4)(PO4)", "space_group": "P2/c", "property": "point defect", "of": {"defect": "K vacancy", "site": ["K", "2e", 0, 0.0244, 0.25]}, "method": {"name": "DD-RSH-CAM supercell at one k-point, with the atoms held where r²SCAN left them after a search in PBEsol, and corrected for its size", "program": "VASP 6.6.1, with our DFT code for the band gap and the permittivities, and pydefect 0.10.1 for the correction"}, "notes": ["The remaining notes are on the crystal's structure and ground state.", "The gap in r²SCAN is typically 20 to 30% too narrow, by our tests."], "caution": "Some of these results are doubtful; see the notes after them.", "values": {"host_band_gap_eV": 9.1, "stable_charges": [0, -1], "further_charges_may_be_stable": true, "transition_levels": [{"charges": "0/-1", "above_valence_band_eV": 2.9, "below_conduction_band_eV": 6.2}]}, "structure": {"cell": {"a": 9.278, "b": 5.382, "c": 16.589, "beta": 114.28}, "sites": [["K", "2e", 0, 0.0244, 0.25], ["K", "2f", 0.5, 0.9381, 0.25], ["Zr", "4g", 0.2527, 0.2256, 0.4982], ["H", "4g", 0.2528, 0.4634, 0.2425], ["P", "4g", 0.1627, 0.2733, 0.111], ["P", "4g", 0.3347, 0.2747, 0.8847], ["O", "4g", 0.0126, 0.2408, 0.4098], ["O", "4g", 0.1942, 0.4925, 0.5698], ["O", "4g", 0.2263, 0.0418, 0.0839], ["O", "4g", 0.254, 0.296, 0.7846], ["O", "4g", 0.2548, 0.2913, 0.2142], ["O", "4g", 0.2639, 0.0554, 0.9161], ["O", "4g", 0.3126, 0.4857, 0.4285], ["O", "4g", 0.4874, 0.2223, 0.5865]], "relaxed_in": "r²SCAN", "starting_structure": "a calculated one from the Materials Project"}, "ground_state": {"method": "r²SCAN", "program": "our DFT code", "energy_above_hull_meV_per_atom": 5, "magnetic_order": "none"}, "notes_on_the_results": {"notes": ["Charges from +1 to −1 were calculated, in a supercell of 104 atoms whose images lie 10.7 Å apart. There, at one mean-value k-point, away from Γ, VASP relaxed six defect structures with PBEsol, and then, with r²SCAN, the best at each charge that the defect held. A relaxation stops, often at its first step in the second functional, once it is predicted to gain under 4 meV more in the first or 8 meV in the second, and that gain is counted. One that runs out of steps may have up to 50 meV left. The size correction (after Kumagai and Oba) uses a static permittivity of 7.7 to 8.5 by axis. Of two sites it is on the one that is lowest at a charge of −1, by 0.01 eV in PBEsol. Its other charges were started only there, and on another site its levels may differ.", "VASP then ran DD-RSH-CAM on two of the defect's structures and on the perfect cell, with the atoms held. Those are the states that were stable in r²SCAN or might become so, and the hybrid hasn't tested any other charge. The valence-band top is the perfect cell's highest level, moved by r²SCAN's step from its k-point to the true top, and the gap of 9.1 eV is DD-RSH-CAM's by our DFT code. DD-RSH-CAM's share of exact exchange falls from 100% at short range to 38% at long range, which is the inverse of the crystal's electronic permittivity, and is half way between at 0.4 Å. Where a band edge is made of d levels whose shell isn't full, DD-RSH-CAM's gap can be far too wide: by 1 to 3 eV in the monoxides from MnO to NiO (Liu et al., 2020, J. Phys.: Condens. Matter 32, 015502). In our tests it is 0.7 eV too wide in TiO₂, whose shell is empty, and in LiCoO₂, whose cobalt has no moment, it is 6.5 eV where HSE06 gives 4.2.", "As the Fermi level rises through the gap, the defect's charge goes from 0 to −1. (0/−1) lies 2.90 eV above the valence-band top and 6.20 eV below the conduction-band bottom. No positive state was found to be stable in the gap (but no starting structure put a second hole into the first one's distortion).", "Counting from the valence-band top, the study from r²SCAN's energies, in HSE06's gap of 6.2 eV, has (0/−1) at 1.74 eV. That puts (0/−1) 4.43 eV below HSE06's conduction-band bottom. That study's energy at a charge of 0 isn't plain r²SCAN's, whose self-interaction tends to spread a carrier. The trapped hole's energy is taken from its orbital, as calculated in the same structure without that carrier.", "At a charge of −1, its 8 nearest O (at first 2.78 to 3.03 Å away) move about 0.05 Å outwards, its 2 nearest H (at first 3.37 Å away) move about 0.05 Å inwards, and its 2 nearest P (at first 3.39 Å away) move by under 0.05 Å on average. At a charge of 0, with one unpaired electron and 81% of the atoms' spin on one O, its 8 nearest O (at first 2.78 to 3.03 Å away) move about 0.05 Å outwards, its 2 nearest H (at first 3.37 Å away) move about 0.1 Å outwards, and its 2 nearest P (at first 3.39 Å away) move by under 0.05 Å on average.", "At a charge of 0, DD-RSH-CAM leaves a force of 2.1 eV/Å, net of any in the perfect cell, on an atom, so that state might gain up to some tenths of an eV by relaxing. With self-interaction taken out, the study in r²SCAN traps a hole 1.74 eV from the valence-band top, at a charge of 0. Methods can differ by half an eV or more on such a carrier, even on one structure."], "on_the_method": {"known_error": "This sort of defect wasn't checked systematically, but donors' levels deeper than 0.1 eV were 0.4 eV from measured ones on average, and anion vacancies' 0.2 eV."}}, "run_times": {"this_property": ["Our DFT code, r²SCAN DFPT permittivity and Born charges with their ground state (52 atoms, 12 k-points, further k-points of its own for the field's response): 2.5 min on 16 vCPUs (Intel Xeon).", "Our DFT code, RPA@r²SCAN dielectric matrix at one q-point with its ground state (52 atoms, 2 k-points, 3,150 empty bands, 100 eV screening cutoff): 8.5 min on 16 vCPUs (Intel Xeon).", "Our DFT code, DD-RSH-CAM single point (52 atoms, 8 k-points): 95 s on 32 vCPUs (AMD EPYC).", "Our DFT code, DD-RSH-CAM's screened stand-in single point with band energies (52 atoms, 8 k-points, bands at 3 k-points): 2.3 min on 32 vCPUs (AMD EPYC).", "Our DFT code, r²SCAN single point (52 atoms, 12 k-points): 11 s on 16 vCPUs (AMD EPYC).", "Our DFT code, HSE06 single point with band energies (52 atoms, 8 k-points, bands at 3 k-points): 2.7 min on 32 vCPUs (AMD EPYC).", "Our DFT code, r²SCAN single point with band energies (52 atoms, 30 k-points, bands at 4 k-points): 17 s on 16 vCPUs (AMD EPYC).", "Our DFT code, r²SCAN DFPT Γ-point phonons, permittivity and Born charges with their ground state (52 atoms, 12 k-points, further k-points of its own for the field's response): 2.7 min on 16 vCPUs (AMD EPYC).", "pydefect, finite-size charge corrections, 14 runs: 2 to 3 s each on 4 vCPUs, summing to 35 s.", "Its runs, timed or not, include those on the perfect crystal, and the semilocal search for the defect's structures."]}}